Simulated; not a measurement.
{"formula": "GdTaO4", "space_group": "C2/c", "property": "lattice thermal conductivity", "of": {"temperature_K": 600}, "method": {"name": "the phonons' Boltzmann equation with three-phonon, four-phonon and isotope scattering but none by spins, and wave-like tunnelling between branches, on forces from r²SCAN", "program": "The DFT code, phono3py 4.13 and FourPhonon 1.3, with our own scripts for the force constants"}, "notes": ["The crystal is taken as perfectly ordered, and any mixing of its elements on one kind of site, as in a solid solution, would usually lower the conductivity, and greatly if their masses differ widely.", "The conductivity is a mean over directions, for the perfect lattice as it is at 0 K, whether or not that survives to this temperature.", "The force constants were fitted to the forces in 118 randomly displaced supercells, with Born charges found by perturbation theory with PBEsol, on the crystal as relaxed in that.", "The forces are those of its antiferromagnetic order at 0 K. Heat that the spins carry is left out, and so is their scattering of phonons. In our test at 300 K, MnF₂, MnO and MnTe, and NiO and Fe₂O₃ with a U, came out at 0.7 to 1.4 times their measured conductivities, but Cr₂O₃ at 3.4 times.", "The strongest bonds set the cubic forces' share, which says little of a loosely held atom.", "The carriers' medians are weighted by the heat that each mode carries, and that of the free path needn't be the product of the other two. These medians follow whichever modes still carry the heat, so more scattering can raise them.", "Branches are counted from the lowest at each wavevector.", "The phonons' mesh has 770 wavevectors, and a listed mode's share of the heat is that of all its equivalent wavevectors together. The modes nearest Γ also stand for the longer waves that the mesh misses, so their shares, and those of the lowest frequencies, depend on the mesh.", "Tunnelling between branches is in the conductivity, and is left out of the shares of the heat and of the medians. Tunnelling isn't calculated again for any figure in grains, with one isotope or without four-phonon scattering.", "The grains' walls are taken to scatter every phonon.", "The heat capacity and the diffusivity too are the vibrations' alone.", "Wavevectors q are in the reciprocal axes of the conventional cell.", "The values leave out spin–orbit coupling.", "The remaining notes are on the crystal's structure and ground state.", "In a wide-gap oxide of Ti, V, Nb, Ta, Mo or W, the gap in r²SCAN is typically 0 to 15% below the measured edge of absorption, by our tests.", "r²SCAN can choose the wrong magnetic order, or give one to a crystal that really has none."], "caution": "Some of these results are doubtful; see the notes after them.", "structure": {"cell": {"a": 7.052, "b": 11.092, "c": 5.087, "beta": 130.34}, "sites": [["Gd", "4e", 0, 0.1317, 0.25], ["Ta", "4e", 0, 0.6006, 0.25], ["O", "8f", 0.1547, 0.2917, 0.6607], ["O", "8f", 0.2394, 0.4685, 0.2075]], "relaxed_in": "r²SCAN", "starting_structure": "a calculated one from the Materials Project"}, "values": {"conductivity_W_per_m_K": 3.0, "conductivity_by_axis_W_per_m_K": {"a": 3.3, "b": 2.4, "c": 3.4}, "principal_conductivities_W_per_m_K": [2.4, 3.1, 3.4], "isotopically_pure_conductivity_W_per_m_K": 3.0, "conductivity_in_100_nm_grains_W_per_m_K": 2.5, "lattice_thermal_diffusivity_mm2_per_s": 0.98, "isochoric_heat_capacity_MJ_per_m3_K": 3.03, "heat_carriers": {"median_free_path_nm": 8.9, "median_speed_km_per_s": 2.7, "median_lifetime_ps": 3.2, "percent_of_heat_capacity_that_carries_half_the_heat": 1.2}, "frequency_below_which_heat_is_carried_cm-1": {"50%": 69, "90%": 379}, "percent_of_heat_by_frequency_cm-1": {"0 to 100": 65, "100 to 200": 17, "200 to 300": 4, "300 to 400": 5, "400 to 500": 3, "500 to 600": 2, "over 600": 4}, "percent_of_heat_by_branch": {"1": 17, "2": 25, "3": 23, "4": 2, "5": 3, "6": 4, "7 to 36": 27}, "modes_that_carry_the_most_heat": [{"branch": 3, "at": "q = (0, 1/5, 0)", "equivalent_wavevectors": 2, "frequency_cm-1": 31, "speed_km_per_s": 5.0, "lifetime_ps": 25, "percent_of_heat": 2.9}, {"branch": 3, "at": "q = (0, 0, 1/11)", "equivalent_wavevectors": 2, "frequency_cm-1": 44, "speed_km_per_s": 5.5, "lifetime_ps": 16, "percent_of_heat": 2.8}, {"branch": 3, "at": "q = (1/7, 0, 0)", "equivalent_wavevectors": 2, "frequency_cm-1": 51, "speed_km_per_s": 5.5, "lifetime_ps": 14, "percent_of_heat": 2.5}, {"branch": 2, "at": "q = (1/7, 0, −1/11)", "equivalent_wavevectors": 2, "frequency_cm-1": 24, "speed_km_per_s": 3.3, "lifetime_ps": 36, "percent_of_heat": 2.1}, {"branch": 1, "at": "q = (1/7, 1/5, −1/11)", "equivalent_wavevectors": 4, "frequency_cm-1": 27, "speed_km_per_s": 2.9, "lifetime_ps": 26, "percent_of_heat": 1.9}, {"branch": 3, "at": "q = (0, 1/5, 1/11)", "equivalent_wavevectors": 4, "frequency_cm-1": 53, "speed_km_per_s": 5.1, "lifetime_ps": 7.3, "percent_of_heat": 1.8}, {"branch": 3, "at": "q = (1/7, 1/5, 0)", "equivalent_wavevectors": 4, "frequency_cm-1": 56, "speed_km_per_s": 5.1, "lifetime_ps": 7.4, "percent_of_heat": 1.8}, {"branch": 2, "at": "q = (0, 0, 1/11)", "equivalent_wavevectors": 2, "frequency_cm-1": 22, "speed_km_per_s": 3.0, "lifetime_ps": 31, "percent_of_heat": 1.7}], "heat_capacity_weighted_anharmonic_linewidth_percent_of_frequency": 4.8, "cubic_forces_at_classical_thermal_displacements_percent_of_harmonic": 20, "four_phonon_percent_of_heat_carrying_phonons_scattering": 11, "tunnelling_percent_of_conductivity": 19}, "ground_state": {"method": "r²SCAN", "program": "dft", "energy_above_hull_meV_per_atom": 0, "magnetic_order": "antiferromagnetic"}, "notes_on_the_results": {"notes": ["The direction of the lowest principal value lies along b.", "The conductivity would be 10% higher without four-phonon scattering, and unchanged in the relaxation-time approximation.", "Our own correction for the longest sound waves, which phono3py's mesh samples poorly, gives 10% of the conductivity.", "At 600 K its phonons are strongly damped. Heat then also shifts their frequencies, which is left out, and can change the value by a third or more.", "A separate calculation of its harmonic spectrum, by frozen waves, found no imaginary mode at its own wavevectors."], "on_the_method": {"known_error": "In our test of r²SCAN near 300 K on 7 crystals with such strongly damped phonons, it was typically a factor of 1.4 from the measured value, and mostly too low. None of those was a metal or a magnet, or held hydrogen."}}, "run_times": {"this_property": ["Drawing of randomly displaced supercells: 1 s on 4 vCPUs (AMD EPYC).", "r²SCAN single point, 96 runs (spin-polarised): from 19 s (36 atoms, 12 k-points) to 4.5 min (60 atoms, 6 k-points) on 16 vCPUs, summing to 86 min.", "r²SCAN single point, 26 runs (spin-polarised): from 37 s to 2.0 min (both of those: 36 atoms, 2×2×2 k-mesh) on 4 vCPUs (AMD EPYC), summing to 26 min.", "PBEsol single point (12 atoms, 60 k-points, spin-polarised): 18 s on 4 vCPUs (AMD EPYC).", "PBEsol single point (12 atoms, 288 k-points, spin-polarised): 13 s on 16 vCPUs (AMD EPYC).", "PBEsol relaxation (12 atoms, 60 k-points, spin-polarised, 9 steps): 2.2 min on 4 vCPUs (AMD EPYC).", "PBEsol single point with band energies, 2 runs (12 atoms, 288 k-points, spin-polarised): 16 s (bands at 25 k-points) and 17 s (bands at 111 k-points) on 16 vCPUs (AMD EPYC).", "PBEsol DFPT permittivity and Born charges with their ground state (12 atoms, 60 k-points, 72-point k-mesh for the field's response in a reduced basis, spin-polarised): 65 s on 16 vCPUs (AMD EPYC).", "phono3py and FourPhonon, phonon Boltzmann transport with three-phonon scattering and randomly sampled four-phonon processes, after a fit of force constants to given forces (12 atoms, 770 three-phonon q-points): 6.3 min on 16 vCPUs (AMD EPYC).", "Together these used 27 vCPU-hours."]}}